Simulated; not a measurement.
{"formula": "Li4CoMnO6", "space_group": "C2", "property": "relaxed structure and formation energy", "method": {"name": "r²SCAN+U (U = 2.3 eV on Co and 1.7 eV on Mn)", "program": "dft", "known_error": "On oxides and halides with a U in our tests, it missed measured formation enthalpies by 0.03 eV per atom and volumes by 1% on average. Its competing phases and elements may have used any of our builds. Put on one zero, their energies agreed within 0.13 meV per atom in nine of ten, but about one magnetic run in fifty ended in another state."}, "notes": ["A learned potential took the relaxation's first steps, and DFT finished it. No distortion of lower symmetry was looked for, except any that an order of spins or orbitals brings, so the crystal may be unstable against one.", "The hull is built from a list of measured and predicted phases of these elements, in the same method. Most of those were relaxed by a learned potential and then loosely by DFT, which in a few left the potential's cell as it was.", "The energies of the metals with a U, and of O₂, F₂ and Cl₂, each have a shift that is fitted to measured formation enthalpies.", "A label such as Li1 counts that element's sites, in the structure's order.", "The formation energy is relative to bcc Li, Co's fitted energy, Mn's fitted energy and O₂'s fitted energy.", "Our list of phases has no other structure of this formula, so none was compared.", "Its gap is called direct or indirect in the zone of the magnetic cell, which is twice as large as the crystal's primitive cell and folds its bands.", "In our tests on oxides, the gap in r²SCAN with a U missed measured ones by 0.5 eV on average, and was about as often too wide as too narrow.", "r²SCAN+U can choose the wrong magnetic order, or give one to a crystal that really has none."], "caution": "Some of these results are doubtful; see the notes after them.", "values": {"formation_energy_eV_per_atom": -1.936, "energy_above_hull_meV_per_atom": 4, "band_gap_eV": 1.79, "gap_is_direct": false, "least_direct_gap_eV": 1.81, "density_g_per_cm3": 4.06, "volume_Å3_per_atom": 8.09, "magnetic_order": "antiferromagnetic", "kind_of_order_is_decided_in_this_method": false, "net_moment_μB_per_formula_unit": 0.0, "dimensions_of_bonding": 3, "is_polar": true, "nearest_neighbours_Å": {"Co–O": 1.85, "Mn–O": 1.88, "Li–O": 2.0}, "neighbours": {"Li1, Li2 and Li3": "6 O at 2.00 to 2.22 Å [LiO₆ octahedron, uneven bonds, angles 82 to 100°]", "Li4": "6 O (2 at 2.02, 2 at 2.05 and 2 at 2.06 Å) [LiO₆ octahedron, angles 82 to 96°]", "Co": "6 O (2 at 1.85, 2 at 1.90 and 2 at 1.91 Å) [CoO₆ octahedron, angles 84 to 94°]", "Mn": "6 O (2 at 1.88 and 4 at 1.91 Å) [MnO₆ octahedron, angles 83 to 93°]", "O1, O2 and O3": "1 Co at 1.85 to 1.91 Å, 1 Mn at 1.88 to 1.91 Å and 4 Li at 2.00 to 2.22 Å"}, "shortest_distances_of_other_pairs_Å": {"Li–Li": 2.72, "Li–Mn": 2.78, "Li–Co": 2.81, "Co–Mn": 2.81}, "lowest_mixture_of_other_formulas": [{"formula": "Li2CoO3", "space_group": "C2/m", "share_of_atoms": 0.5, "formation_energy_eV_per_atom": -1.682, "structure_is_from": "the Materials Project"}, {"formula": "Li2MnO3", "space_group": "C2/m", "share_of_atoms": 0.5, "formation_energy_eV_per_atom": -2.198, "structure_is_from": "the Materials Project"}], "energy_above_that_mixture_meV_per_atom": 4}, "structure": {"cell": {"a": 4.9, "b": 8.432, "c": 4.99, "beta": 109.57}, "sites": [["Li", "2a", 0, 0, 0], ["Li", "2a", 0, 0.3225, 0], ["Li", "2a", 0, 0.6746, 0], ["Li", "2b", 0, 0.1658, 0.5], ["Co", "2b", 0, 0.8328, 0.5], ["Mn", "2b", 0, 0.496, 0.5], ["O", "4c", 0.2179, 0.6654, 0.7259], ["O", "4c", 0.2501, 0.4827, 0.2787], ["O", "4c", 0.2527, 0.3423, 0.7259]], "relaxed_in": "r²SCAN+U (U = 2.3 eV on Co and 1.7 eV on Mn)", "before_relaxation": {"source": "a calculated one from the Open Quantum Materials Database", "space_group": "C2", "cell": {"a": 4.947, "b": 8.554, "c": 4.998, "beta": 109.55}, "sites": [["Li", "2a", 0, 0, 0], ["Li", "2a", 0, 0.3203, 0], ["Li", "2a", 0, 0.66, 0], ["Li", "2b", 0, 0.1601, 0.5], ["Co", "2b", 0, 0.8281, 0.5], ["Mn", "2b", 0, 0.4934, 0.5], ["O", "4c", 0.2254, 0.6571, 0.7333], ["O", "4c", 0.2416, 0.485, 0.27], ["O", "4c", 0.2499, 0.3379, 0.731]]}}, "notes_on_the_results": {"notes": ["Through their 6 O, Li1 to Li3 each share edges with 8 Li, 2 Co and 2 Mn, and corners with 2 Li (Li–O–Li 170 to 172°), 2 Co and 2 Mn. Through its 6 O, Li4 shares edges with 6 Li, 3 Co and 3 Mn, and corners with 6 Li (Li–O–Li 170 to 172°). Through its 6 O, Co shares edges with 9 Li and 3 Mn, and corners with 6 Li. Through its 6 O, Mn shares edges with 9 Li and 3 Co, and corners with 6 Li.", "The magnetic order is undecided, since the lowest states are too close to rank with confidence.", "Occupations of the d shells' natural orbitals, out of 1 for each spin, with U = 2.3 eV on Co and 1.7 eV on Mn: Co, majority 1.00 × 3, 0.54, 0.52 and minority 1.00, 0.99, 0.50, 0.35, 0.20; Mn, majority 0.99 × 3, 0.48 × 2 and minority 0.34, 0.32, 0.14, 0.13, 0.12.", "The electrons with a U may settle in several states, and this is the lowest that a search found in this cell."]}, "run_times": {"relaxation_and_ground_state": ["The learned potential PET-OMat, first guess at the structure, which DFT may not use (12 atoms): 9 s on 4 vCPUs (Intel Xeon).", "r²SCAN+U single point, 22 runs: from 8 s (12 atoms, 4×4×4 k-mesh, light settings) to 54 s (12 atoms, 100 k-points, spin-polarised) on 4 vCPUs (Intel Xeon), summing to 9.3 min.", "r²SCAN+U single point, 10 runs (spin-polarised): from 6 s (24 atoms, 32 k-points, light settings) to 37 s (24 atoms, 224 k-points) on 16 vCPUs, summing to 2.9 min.", "r²SCAN+U relaxation, 7 runs (spin-polarised): from 10 s (12 atoms, 100 k-points, 7 steps) to 3.0 min (24 atoms, 100 k-points, 7 steps) on 16 vCPUs, summing to 5.7 min.", "r²SCAN+U search for the lowest filling of the orbitals, 3 runs (spin-polarised, light settings): from 92 s to 5.3 min (both of those: 12 atoms, 3×3×3 k-mesh) on 4 vCPUs (Intel Xeon), summing to 8.7 min.", "r²SCAN+U single point with band energies, 2 runs (24 atoms, 224 k-points, spin-polarised): 18 s (bands at 22 k-points) and 25 s (bands at 121 k-points) on 16 vCPUs (AMD EPYC).", "Together these used 3.7 vCPU-hours."]}}